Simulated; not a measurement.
{"formula": "NbRh2Al3", "space_group": "P4/mmm", "property": "orbital make-up of the electronic states", "method": {"name": "r²SCAN, with Löwdin's projections of the states", "program": "our DFT code", "known_error": "In our tests on 61 crystals, our DFT code and VASP agreed within 0.05 eV on a centre and 1 point on a share nine times in ten, but another choice of orbitals often changes a share by 10 to 60% of itself, and typically moves a centre by 0.1 eV, or by 0.3 for an early metal's d and 0.7 for a metal's p."}, "notes": ["Our DFT code projects the states on free atoms' orbitals, made orthogonal by Löwdin's method, and our own script averages over energy, so counts and shares are approximate.", "A shell's centre is the mean energy of the middle 80% of its filled states, over all its element's atoms, and its marks are the means around their 10% and 90% points. Its count includes its share of the bonds, so a formally empty shell has one too.", "Energies are from the Fermi level, and states are counted down to −12 eV, or −17 for Nb 4d and Al 3p. A shell may have gaps between its marks, so its centre is a mean and needn't be a level. Weight in a distant band can pull a mark far out, and the centre too.", "Densities of states are of both spins, and are converged to about 5%, except beside narrow peaks and in dips. Those at the Fermi level are averaged over about 0.1 eV, so beside a steep edge they take in its tail.", "The rest of the states lies in shells that aren't named, such as most elements' outer s, or in no orbital, as between the atoms. Most metals' empty p shells aren't projected on, so their neighbours' counts and shares take in part of that weight."], "structure": {"cell": {"a": 2.952, "c": 9.883}, "sites": [["Nb", "1a", 0, 0, 0], ["Rh", "2g", 0, 0, 0.3473], ["Al", "1d", 0.5, 0.5, 0.5], ["Al", "2h", 0.5, 0.5, 0.197]], "relaxed_in": "r²SCAN", "starting_structure": "a calculated one from the Alexandria database"}, "values": {"filled_shells": {"Nb 4d": {"electrons_per_atom": 4.4, "centre_eV": -2.31, "lower_mark_eV": -5.1, "upper_mark_eV": -0.7}, "Rh 4d": {"electrons_per_atom": 8.5, "centre_eV": -3.51, "lower_mark_eV": -5.9, "upper_mark_eV": -1.8}, "Al 3p": {"electrons_per_atom": 2.1, "centre_eV": -4.29, "lower_mark_eV": -7.8, "upper_mark_eV": -1.4}}, "states_at_the_fermi_level_per_eV_per_atom": 0.39, "mean_states_per_eV_per_atom_in_ranges_from_the_fermi_level": {"−1.5 to 0 eV": 0.35, "−0.3 to 0 eV": 0.28, "0 to 0.3 eV": 0.44, "0 to 1.5 eV": 0.51}, "shares_at_the_fermi_level_percent": {"Rh 4d": 39, "Nb 4d": 34, "Al 3p": 20, "the rest": 7}, "states_at_the_fermi_level_per_eV_per_atom_of_its_element": {"Nb 4d": 0.79, "Rh 4d": 0.46, "Al 3p": 0.16}}, "ground_state": {"method": "r²SCAN", "program": "our DFT code", "energy_above_hull_meV_per_atom": 30, "magnetic_order": "none"}, "notes_on_the_results": {"notes": ["Within 1.5 eV of the Fermi level the density of states, per eV and atom and averaged over about 0.1 eV, is highest (0.68) at +1.35 eV. Within 1.5 eV of the Fermi level it is lowest (0.23) at −0.35 eV."]}, "run_times": {"this_property": ["Our DFT code, r²SCAN single point with density of states (6 atoms, 576 k-points, 3,388-point k-mesh for the density of states): 21 s on 4 vCPUs (AMD EPYC)."]}}